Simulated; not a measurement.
{"formula": "Ba2Sr6PdAu", "space_group": "Fm-3m", "property": "optical response and colour of a metal", "method": {"name": "r²SCAN", "program": "dft", "known_error": "In our tests on 21 metals, its reflectance near 633 nm missed the measured one by 4 percentage points in the median, but by 19 to 28 in copper, TiN and AuAl₂, and in an earlier test by 38 in VN."}, "notes": ["The spectrum is that of independent particles, without local fields or spin–orbit coupling. The free electrons' damping isn't calculated, but taken as 0.1 eV. The transitions between bands are smeared by 0.1 eV, and their lifetimes, which would smooth peaks and dips, are left out.", "A reflectance is a flat surface's at normal incidence, and the colour is that of its mirror reflection in daylight. They and ε are means over polarisations. The film is free-standing and has that mean ε, and the sunlight is AM1.5G. The sphere is far smaller than the wavelength, and a value for a range is a mean over photon energy. The dip is the lowest clear local minimum from 390 to 750 nm, and its place is only rough.", "The lowest plasmon is taken as the first energy at which ε₁ rises through zero with an ε₂ under 2, or under 5 if that zero is sharp. The strongest peak of energy loss can lie far higher."], "structure": {"cell": {"a": 12.409}, "sites": [["Ba", "8c", 0.25, 0.25, 0.25], ["Sr", "24e", 0.2469, 0, 0], ["Pd", "4a", 0, 0, 0], ["Au", "4b", 0.5, 0.5, 0.5]], "relaxed_in": "r²SCAN", "starting_structure": "a calculated one from the Alexandria database"}, "values": {"unscreened_plasma_energy_of_free_electrons_eV": 2.37, "lowest_plasmon_eV": 4.27, "interband_onset_eV": null, "width_of_clear_window_above_plasmon_eV": 0.0, "reflectance_percent": {"450 nm": 42, "550 nm": 64, "633 nm": 58, "650 nm": 59}, "permittivity_at_633_nm": {"ε1": -5.9, "ε2": 9.3}, "dip_in_reflectance": {"wavelength_nm": 460, "reflectance_percent": 42}, "interband_ε2": {"0.5 eV": 39, "0.75 eV": 42, "1 eV": 26, "1.25 eV": 14, "1.5 eV": 13, "2 eV": 9.2, "3 eV": 4.7, "5 eV": 1.8}, "plasmonic_quality_−ε1/ε2_at_633_nm": 0.63, "colour_CIELAB": {"L*": 82, "a*": -9, "b*": 17, "C*": 19}, "sunlight_absorbed_by_an_opaque_piece_percent": 41, "daylight_through_a_10_nm_film_percent": 50, "absorption_of_a_small_sphere_in_water_um2_per_um3": {"400 to 700 nm": 47, "700 to 1350 nm": 9.3}, "mean_interband_ε2_from_800_to_2500_nm": 27}, "ground_state": {"method": "r²SCAN", "program": "dft", "energy_above_hull_meV_per_atom": 13, "magnetic_order": "none"}, "notes_on_the_results": {"notes": ["The mean ε₁ first rises through zero at 0.54 eV, but with an ε₂ of 44 that is too damped to count as a plasmon. The lowest zero that is sharp, or has little loss, is the plasmon at 4.27 eV.", "Up to 8 eV, the mean ε₂ of the transitions between bands has local peaks of 4.8 at 2.9 eV, 2.2 at 5.4 eV and 1.2 at 7.5 eV. It is already over 1 at 0.3 eV, the lowest energy that is looked at, so no onset is given. It is over 1 at the plasmon, so no clear window, in which it would stay under 1, opens there.", "Between 0.5 and 5 eV, a small sphere of it in water absorbs with its most prominent peak at 3.60 eV, where its cross-section for each volume is 145 μm² per μm³ and ε is −2.4 + 2.0i. The sphere's plasmon needs ε₁ near −3.5 and a small ε₂."]}, "run_times": {"this_property": ["r²SCAN single point with independent-particle optics (10 atoms, 5×5×5 k-mesh, 227 bands, k·p interpolation between the k-points): 53 s on 4 vCPUs (AMD EPYC)."]}}